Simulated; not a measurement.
{"formula": "Nb3I7Br", "space_group": "Cm", "property": "effective masses", "method": {"name": "r²SCAN+rVV10 without spin–orbit coupling or phonons, as the bare bands' conductivity masses, averaged over each edge's carriers at 300 K", "program": "The DFT code and BoltzTraP2 26.3.1"}, "notes": ["The layers lie in the ab plane.", "A carrier's mass is the harmonic mean over directions.", "The distance to the next band is the least at one k-point, among the states within 0.1 eV of the edge.", "Spin–orbit coupling on its heavy atoms can change the masses markedly.", "The moments are held in their order, which a real crystal may have lost at 300 K. Another order, even of nearly the same energy, can halve or double a heavy mass.", "Values are capped at 50 mₑ. A heavier mass is only rough, and the interpolation's noise can make it far too light.", "The remaining notes are on the crystal's structure and ground state.", "r²SCAN+rVV10 can choose the wrong magnetic order, or give one to a crystal that really has none."], "caution": "Some of these results are doubtful; see the notes after them.", "values": {"electron_mass_mₑ": 4.6, "electron_masses_by_direction_mₑ": {"along a": 2.9, "along b": 3.2, "normal to the ab plane": "over 50"}, "electron_mass_within_layers_mₑ": 3.0, "electron_density_of_states_mass_mₑ": 6.2, "effective_density_of_conduction_states_at_300_K_per_cm3": 3.9e+20, "distance_to_the_next_conduction_band_of_its_spin_eV": 0.14, "hole_mass_mₑ": 2.3, "hole_masses_by_direction_mₑ": {"along a": 1.5, "along b": 1.5, "normal to the ab plane": "over 50"}, "hole_mass_within_layers_mₑ": 1.5, "hole_density_of_states_mass_mₑ": 3.9, "effective_density_of_valence_states_at_300_K_per_cm3": 1.9e+20, "distance_to_the_next_valence_band_of_its_spin_eV": 0.65}, "structure": {"cell": {"a": 13.133, "b": 7.582, "c": 9.521, "beta": 132.93}, "sites": [["Nb", "2a", 0, 0, 0], ["Nb", "4b", 0.1951, 0.1947, 0.0014], ["I", "2a", 0.4313, 0, 0.275], ["I", "2a", 0.5173, 0, 0.781], ["I", "2a", 0.9, 0, 0.21], ["I", "4b", 0.1807, 0.2499, 0.2735], ["I", "4b", 0.2698, 0.2455, 0.7761], ["Br", "2a", -0.0072, 0, 0.7212]], "relaxed_in": "r²SCAN+rVV10", "starting_structure": "a calculated one from the Alexandria database"}, "ground_state": {"method": "r²SCAN+rVV10", "program": "dft", "energy_above_hull_meV_per_atom": 17, "magnetic_order": "antiferromagnetic"}, "notes_on_the_results": {"notes": ["Electrons: 2.88 mₑ along a, 3.25 along b and 570 normal to the ab plane, with a harmonic mean of 4.57. Within the layers the mass runs from 2.88 mₑ along a to 3.25 along b, with a harmonic mean of 3.05. Their density-of-states mass, with all bands and valleys, is 6.18 mₑ. At the edge's own wavevector, the next band of its spin lies 0.39 eV higher. Among the states within 0.1 eV of the edge, that vertical distance falls to about 0.14 eV.", "Holes: 1.50 mₑ along a, 1.54 along b and 57 normal to the ab plane, with a harmonic mean of 2.25. Within the layers the mass runs from 1.50 mₑ along a to 1.54 along b, with a harmonic mean of 1.52. Their density-of-states mass, with all bands and valleys, is 3.85 mₑ. At the edge's own wavevector, the next band of its spin lies 0.88 eV lower. Among the states within 0.1 eV of the edge, that vertical distance falls to about 0.65 eV.", "The gap of these bands, 0.45 eV, is well under HSE06's, 0.91, so their edges may be other states than the real ones, or have other shapes.", "The magnetic cell is twice as large as the crystal's primitive cell. That folds the bands, so the next band can be the same one, brought from another wavevector.", "The remaining notes are on the crystal's structure and ground state.", "In r²SCAN+rVV10, a gap as narrow as this crystal's is often half the real one, or less."], "on_the_method": {"known_error": "We have no test on magnets or on bands as narrow as its electrons', whose masses depend strongly on the functional, and whose real carriers often hop as small polarons."}}, "run_times": {"this_property": ["r²SCAN+rVV10 single point with band energies, 6 runs (22 atoms, 60 k-points, spin-polarised): from 42 s (bands at 1 k-point) to 16 min (bands at 320 k-points) on 16 vCPUs, summing to 41 min.", "BoltzTraP2, band interpolation and Boltzmann transport (22 atoms, 8 bands, 476 irreducible k-points): 4 s on 4 vCPUs (Intel Xeon).", "Together these used 11 vCPU-hours."]}}